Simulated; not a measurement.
{"formula": "NbVMn2", "space_group": "P4/mmm", "property": "magnetic ground state among collinear orders", "method": {"name": "r²SCAN", "program": "dft", "known_error": "On metals of V to Ni other than oxides and halides in our tests, it told rightly whether a magnet has a net moment or is an antiferromagnet in 82 of 96, made strong magnets' net moments 14% too large on average, and gave moments to 13 of 22 that have no magnetic order. Its competing phases and elements may have used any of our builds. Put on one zero, their energies agreed within 0.13 meV per atom in nine of ten, but about one magnetic run in fifty ended in another state."}, "notes": ["The moments are spins alone, and a site's is that within a sphere whose radius is about 0.4 of its atom's shortest bond.", "The polarisation is averaged over about 0.1 eV.", "Moments that are too large can reverse the polarisation's sign, as they do in iron.", "In our tests r²SCAN made most magnetic metals' net moments too large, a few by over half. A weak moment can be several times too large, and even a large one may not be real."], "caution": "Some of these results are doubtful; see the notes after them.", "values": {"magnetic_order": "ferrimagnetic", "kind_of_order_is_decided_in_this_method": true, "net_moment_μB_per_formula_unit": 1.42, "magnetisation_T": 0.29, "site_moments_μB": {"Nb": -0.97, "V": -2.07, "Mn": 2.69}, "spin_polarisation_at_fermi_level_percent": 9, "list_of_orders": [{"order": "the ground state's order (spins opposed in all of the Mn–V pairs at 2.61 Å and none of the Mn–Mn pairs at 2.94 Å)", "energy_meV_per_magnetic_atom": 0}, {"order": "spins opposed in all of the Mn–Mn pairs at 2.94 Å (no moment on Nb and no moment on V)", "energy_meV_per_magnetic_atom": 239}]}, "structure": {"cell": {"a": 3.052, "c": 6.206}, "sites": [["Nb", "1a", 0, 0, 0], ["V", "1b", 0, 0, 0.5], ["Mn", "2h", 0.5, 0.5, 0.2629]], "relaxed_in": "r²SCAN", "starting_structure": "a calculated one from the Alexandria database"}, "ground_state": {"method": "r²SCAN", "program": "dft", "energy_above_hull_meV_per_atom": 85}, "notes_on_the_results": {"notes": ["By their coarse meshes of k-points, the list's energies can be several meV off.", "Spins are opposed in all of the Mn–V pairs at 2.61 Å and in none of the Mn–Mn pairs at 2.94 Å.", "This is the lowest state found from 22 collinear starts. The list's distances and energies, per V or Mn atom, are from rougher runs with fewer k-points, on one structure close to the final one. With the two compared states relaxed and with the full k-points, this state lies 42 meV per V or Mn atom below the state without moments."]}}